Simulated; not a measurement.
{"formula": "Sr2NiRuO6", "space_group": "Fm-3m", "property": "magnetocrystalline anisotropy and orbital moments", "method": {"name": "r²SCAN with spin–orbit coupling, by second variation with a local stand-in for r²SCAN's exchange–correlation kernel in the spins' response", "program": "dft", "known_error": "On 20 ferromagnetic metals in our tests, given their measured structures and orders, it had the measured easy direction for 15 and the anisotropy constant within a factor of two for 10, but another order can reverse its sign."}, "notes": ["These values belong to the calculated collinear order, which may well not be the real one, and another order would have others.", "The finest k-mesh has 343 points, with 76 empty bands and a smearing of 0.1 eV.", "By its cubic symmetry the crystal has no anisotropy of second order.", "The remaining notes are on the crystal's structure and ground state.", "r²SCAN+U can choose the wrong magnetic order, or give one to a crystal that really has none."], "caution": "The crystal's structure or ground state is in some doubt; see the notes after the results.", "structure": {"cell": {"a": 7.836}, "sites": [["Sr", "8c", 0.25, 0.25, 0.25], ["Ni", "4a", 0, 0, 0], ["Ru", "4b", 0.5, 0.5, 0.5], ["O", "24e", 0.2568, 0, 0]], "relaxed_in": "r²SCAN+U (U = 2.4 eV on Ni)", "starting_structure": "a calculated one from the Materials Project"}, "values": {"anisotropy_constant_MJ_per_m3": null}, "ground_state": {"method": "r²SCAN+U", "program": "dft", "energy_above_hull_meV_per_atom": 12, "magnetic_order": "ferromagnetic"}, "notes_on_the_results": {"notes": ["None of the figures below is given as a value, since it is an oxide or a halide that comes out as a metal, which is often false and then spoils the anisotropy.", "Spin–orbit coupling is added to the collinear state by second variation. In r²SCAN the spin moments within atomic spheres are Ni 1.70, Ru 1.10, O 0.12 μB. This calculation leaves out the U, so its moments and gap differ from the ground state's. The net spin moment gives μ₀M = 0.39 T.", "Orbital moments within atomic spheres, in second variation, with the spins along a, and positive where parallel to the atom's spin: Ni 0.081; Ru −0.070; O −0.003 μB.", "The remaining notes are on the crystal's structure and ground state.", "The Ru ions lie on a symmetry axis and, by a rough count from the net moment, may have their d level partly filled. Uniform strains that split it led to no clearly lower state, but no run started from a Jahn–Teller distortion that alternates from ion to ion. So r²SCAN+U could have missed a gap that needs such a distortion, or an order of the orbitals or charges.", "The crystal comes out as a metal with its U, which suits insulators: a U favours moments, and an order of charges or orbitals that would open a gap can be missed.", "The ground state leaves out spin–orbit coupling, which is strong on Ru, and can change or remove the moments, and with them the order and any gap."]}, "run_times": {"this_property": ["r²SCAN single point with force-theorem magnetic anisotropy (10 atoms, 7×7×7 k-mesh, spin-polarised): 28 s on 4 vCPUs (AMD EPYC)."]}}